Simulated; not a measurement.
{"formula": "K2MoO2(P2O7)", "space_group": "C2/c", "property": "point defect", "of": {"defect": "O vacancy", "site": ["O", "8f", 0.0723, 0.2496, 0.0198]}, "method": {"name": "r²SCAN supercell at one k-point, searched from several starting structures in PBEsol, corrected for its size, and set against HSE06's band edges", "program": "VASP 6.6.1, with our DFT code for the band edges and the permittivity, and pydefect 0.10.1 for the correction", "known_error": "Seven anion vacancies' levels were 0.6 eV from measured ones on average; formation energies were 0.5 eV off for Schottky and Frenkel pairs, nearly all in halides, and a like calculation of neutral oxygen vacancies was 0.8 eV off."}, "notes": ["The remaining notes are on the crystal's structure and ground state.", "In a wide-gap oxide of Ti, V, Nb, Ta, Mo or W, the gap in r²SCAN is typically 0 to 15% below the measured edge of absorption, by our tests."], "caution": "Some of these results are doubtful; see the notes after them.", "structure": {"cell": {"a": 13.75, "b": 8.017, "c": 15.513, "beta": 98.81}, "sites": [["K", "8f", 0.1431, 0.0838, 0.4755], ["K", "8f", 0.1458, 0.1634, 0.7381], ["Mo", "8f", 0.1155, 0.3546, 0.136], ["P", "8f", 0.0375, 0.3018, 0.9237], ["P", "8f", 0.1289, 0.4182, 0.3448], ["O", "8f", 0.0267, 0.1493, 0.8681], ["O", "8f", 0.0369, 0.3201, 0.3552], ["O", "8f", 0.0533, 0.4113, 0.5824], ["O", "8f", 0.0723, 0.2496, 0.0198], ["O", "8f", 0.1227, 0.4823, 0.2493], ["O", "8f", 0.1276, 0.4109, 0.8994], ["O", "8f", 0.148, 0.1719, 0.1884], ["O", "8f", 0.2229, 0.3327, 0.379], ["O", "8f", 0.2251, 0.4271, 0.1121]], "relaxed_in": "r²SCAN", "starting_structure": "a measured one from the Crystallography Open Database"}, "values": {"stable_charges": null, "transition_levels": null, "formation_energy_with_fermi_level_at_valence_band_top_eV": null, "formation_energy_with_fermi_level_in_mid_gap_eV": null}, "ground_state": {"method": "r²SCAN", "program": "our DFT code", "energy_above_hull_meV_per_atom": 0, "magnetic_order": "none"}, "notes_on_the_results": {"notes": ["Charges from +2 to 0 were calculated, in a supercell of 168 atoms whose images lie 13.8 Å apart. There, at one mean-value k-point, away from Γ, VASP relaxed nine defect structures with PBEsol, and then, with r²SCAN, the best at each charge that the defect held. A relaxation stops, often at its first step in the second functional, once it is predicted to gain under 4 meV more in the first or 8 meV in the second, and that gain is counted. One that runs out of steps may have up to 50 meV left. The size correction (after Kumagai and Oba) uses a static permittivity of 6.0 to 9.7 by axis. Of three sites it is on the one that is lowest at a charge of +2, by 0.31 and 1.23 eV in PBEsol. Its other charges were started only there, and on another site its levels may differ. Of the nine sites that O has, only three were calculated.", "The band edges are HSE06's, by our DFT code, 4.5 eV apart. Aligned by the mean electrostatic potential, HSE06's valence-band top lies 0.81 eV below r²SCAN's, and its conduction-band bottom 0.39 eV above r²SCAN's, whose gap is 3.33 eV with the supercell's settings. Unless it is said below, a deep level stays put while those edges move, so its depth changes by that edge's shift.", "The defect's levels aren't settled, since at a charge of +1 a run didn't finish or didn't settle.", "The study goes on without counting those runs of the defect, so none of the numbers below is settled. As the Fermi level rises through the gap, the defect's charge goes from +2 to +1, then 0. (+2/+1) lies 1.83 eV above the valence-band top and 2.69 eV below the conduction-band bottom. (+1/0) lies 3.34 eV above the valence-band top and 1.18 eV below the conduction-band bottom.", "At a charge of +2, one O atom nearby moves 2.1 Å, into the empty site (so that the vacancy is then on that atom's site), and then has 1 P at 1.61 Å and 1 Mo at 1.91 Å. At a charge of +1, with one unpaired electron and 82% of the atoms' spin on one Mo, one O atom nearby moves 2.1 Å, to lie between two empty sites, and then has 1 P at 1.54 Å and 1 Mo at 2.06 Å. At a charge of 0, its nearest P (at first 1.55 Å away) moves about 0.3 Å inwards.", "Formation energy, not settled: 0.75 eV with the Fermi level in mid-gap (−3.34 eV at the valence-band top and 1.83 eV at the conduction-band bottom), under the conditions of growth that favour the defect most, with a chemical potential, counted from the element at 0 K, of −2.23 eV for O, in equilibrium with solid KPO₃ from the Materials Project and solid K₂Mo₂O₄(P₂O₇) from the Materials Project. Under the conditions that favour it least, it costs 1.13 eV more. Where the energy is below zero, the defect would form until it had moved the Fermi level.", "At a charge of +2 the defect can capture an electron from the conduction-band bottom, which frees 2.69 eV. Its luminescence isn't settled, since its levels aren't, so these numbers are only for information. The atoms then move, by 3.1 amu^½ Å in mass-weighted distance, and give 1.31 eV to phonons, so the emission peaks at 1.38 eV. Of that relaxation, 0.35 eV is the correction for the cell's size, mostly for the ions' polarisation beyond it. The motion and its forces are only those within the cell. By the forces that set off that motion, the phonons' mean energy is 77 meV, and so the Huang–Rhys factor is 17. That makes the band 0.75 eV wide at half its height in the cold, and 0.79 eV at 300 K. The two states' parabolas cross 0.36 eV up, which is the classical barrier to capture without light. Any error in HSE06's gap passes into these energies.", "At a charge of +1 at least one starting structure didn't settle, or rearranged the whole cell, and is left out. No run was made at a negative charge, since the search stops where PBEsol shows no level of the defect's own for more electrons, so such a state isn't ruled out.", "At a charge of +2 the vacancy has moved from the site that is named to a neighbouring one, which may be of another kind. Only the nearest neighbours are listed, so longer bonds may be left out."]}, "run_times": {"this_property": ["Our DFT code, r²SCAN single point (56 atoms, 15 k-points): 8 s on 16 vCPUs (Intel Xeon).", "Our DFT code, HSE06 single point with band energies (56 atoms, 9 k-points, bands at 3 k-points): 5.7 min on 32 vCPUs (Intel Xeon).", "Our DFT code, r²SCAN single point with band energies (56 atoms, 30 k-points, bands at 4 k-points): 28 s on 16 vCPUs (Intel Xeon).", "Our DFT code, r²SCAN DFPT Γ-point phonons, permittivity and Born charges with their ground state (56 atoms, 15 k-points, further k-points of its own for the field's response): 3.9 min on 16 vCPUs (Intel Xeon).", "pydefect, finite-size charge corrections, 10 runs: 2 to 4 s each on 4 vCPUs (AMD EPYC), summing to 30 s.", "Its runs, timed or not, include those on the perfect crystal, and any on an element, but not those behind its hull of competing phases."]}}